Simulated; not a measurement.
{"material": "amorphous Ge₀.₇Si₀.₃O₂ on GaN", "family": "amorphous insulators on GaN and silicon carbide", "design": {"channel": "GaN", "host": "Ge", "guest": "Si", "share": 0.3, "nitrogen": 0}, "what": "one cell of amorphous Ge₀.₇Si₀.₃O₂", "formula": "Ge26O74Si11", "method": "Quenched from the melt with the learned potential PET-MAD, which also gave the vibrations, and relaxed with its cell in r²SCAN (our DFT code). The gap with vibrations is from one snapshot, so its difference from the gap at rest is noisy. A gap is at Γ. It passes over one filled level for every 20 anions, and up to as many empty ones that are spread over fewer than ten atoms. The optical permittivity is from r²SCAN in VASP.", "check_against_measurements": {"summary": "Barriers for holes were compared with 18 photoemission values from three groups, mostly of simple oxides on GaN. A change of insulator within one group's values was 0.63 eV off, against 1.03 eV for predicting no change, but among the metal oxides alone it was hardly better than predicting no change. Barriers for electrons failed the same check (1.6 eV off, no better than no change), and oxynitrides, the interface's own dipole and the other properties are unchecked.", "properties": {"barrier for holes": {"bar": "missed, with an error in a change of 0.63 eV, where 0.5 was allowed and predicting no change gives 1.03", "least_change_taken_as_resolved": "0.65 eV"}}, "failed": {"barrier for electrons": "an error in a change of 1.63 eV, against a bar of 0.50 and 1.60 for predicting no change"}}, "caveats": ["The hybrid's gaps of these glasses can miss those of real films by about 2 eV either way. Silica's is 9.9 eV against a measured 8.9 (Afanas'ev and Stesmans, 2000), and MgO's barriers on GaN are 2.3 eV for holes and 0.1 for electrons, against a measured 1.2 and 2.8 (Supardan and colleagues, 2019)."], "caution": "Some of these results are doubtful; see the notes after them.", "quench_ps": 13.8, "partly_crystallised": false, "density_g_cm3": 3.114, "optical_permittivity_zz": 2.393, "gap_ev": {"r2scan": 3.716, "hse06": 4.936, "dielectric_dependent_pbe0": 7.534, "dielectric_dependent_pbe0_with_vibrations": 7.436}, "cations": {"Ge": {"anions_around": 4.038, "median_bond_angstrom": 1.747}, "Si": {"anions_around": 4.0, "median_bond_angstrom": 1.621}}, "largest_force_left_ev_angstrom": 0.045, "structure_from_learned_potential": {"lattice_angstrom": [[12.202, 0.0, 0.0], [0.0, 12.202, 0.0], [0.0, 0.0, 12.202]], "sites_fractional": [["O", 0.6567, 0.3968, 0.3389], ["O", 0.0032, 0.6777, 0.3111], ["O", 0.7556, 0.4334, 0.8155], ["Ge", 0.7185, 0.2773, 0.2795], ["O", 0.0801, 0.0706, 0.9212], ["Si", 0.1911, 0.0, 0.9477], ["Ge", 0.8283, 0.9125, 0.7115], ["O", 0.5807, 0.5883, 0.2308], ["O", 0.1645, 0.1984, 0.0767], ["O", 0.0078, 0.194, 0.4946], ["O", 0.5384, 0.105, 0.8375], ["O", 0.7229, 0.9941, 0.7605], ["O", 0.2702, 0.2956, 0.2243], ["O", 0.8101, 0.6789, 0.4527], ["O", 0.5341, 0.1296, 0.5949], ["Si", 0.5198, 0.482, 0.971], ["Ge", 0.643, 0.0181, 0.8782], ["Si", 0.1574, 0.915, 0.3828], ["O", 0.9541, 0.4698, 0.6957], ["Si", 0.672, 0.3377, 0.8493], ["O", 0.4502, 0.5628, 0.8912], ["Ge", 0.5406, 0.1917, 0.4637], ["Ge", 0.6609, 0.6186, 0.1178], ["Ge", 0.6394, 0.7859, 0.9477], ["O", 0.4815, 0.6056, 0.6666], ["O", 0.8536, 0.247, 0.3282], ["O", 0.1968, 0.883, 0.8835], ["O", 0.7317, 0.2573, 0.935], ["Ge", 0.95, 0.7341, 0.831], ["O", 0.4434, 0.4644, 0.0791], ["O", 0.9878, 0.8036, 0.4988], ["O", 0.4136, 0.7261, 0.4993], ["Ge", 0.9524, 0.6747, 0.4434], ["O", 0.2453, 0.0113, 0.3348], ["O", 0.8754, 0.1662, 0.1012], ["O", 0.3909, 0.2366, 0.7501], ["Si", 0.1627, 0.6719, 0.7091], ["O", 0.5902, 0.7365, 0.0716], ["Ge", 0.8292, 0.5251, 0.7387], ["O", 0.6227, 0.7023, 0.831], ["O", 0.1027, 0.3626, 0.5872], ["Ge", 0.3051, 0.2202, 0.1084], ["O", 0.332, 0.9572, 0.5442], ["O", 0.8468, 0.6358, 0.8264], ["O", 0.3433, 0.6239, 0.2233], ["Si", 0.5411, 0.4258, 0.4], ["Ge", 0.7383, 0.1777, 0.0555], ["Ge", 0.4497, 0.5297, 0.2066], ["Ge", 0.5264, 0.1905, 0.7234], ["O", 0.1028, 0.9803, 0.4836], ["O", 0.1984, 0.9681, 0.0794], ["O", 0.7081, 0.0489, 0.0004], ["Si", 0.511, 0.6458, 0.543], ["O", 0.9826, 0.3042, 0.9751], ["Ge", 0.9476, 0.1509, 0.3702], ["Ge", 0.3172, 0.209, 0.8685], ["O", 0.1394, 0.3341, 0.3867], ["O", 0.9155, 0.8719, 0.8157], ["O", 0.7783, 0.8124, 0.9736], ["O", 0.7519, 0.575, 0.6294], ["O", 0.7974, 0.3637, 0.1584], ["O", 0.6189, 0.7222, 0.5425], ["O", 0.5547, 0.3756, 0.9013], ["O", 0.2977, 0.0704, 0.9076], ["Ge", 0.1273, 0.2811, 0.2542], ["Ge", 0.9198, 0.3055, 0.1133], ["O", 0.4425, 0.4332, 0.3093], ["O", 0.1582, 0.5533, 0.652], ["O", 0.6388, 0.5273, 0.0107], ["O", 0.3735, 0.2644, 0.9917], ["O", 0.903, 0.993, 0.6199], ["Si", 0.0418, 0.7721, 0.2261], ["O", 0.1461, 0.7252, 0.1588], ["Ge", 0.2882, 0.7344, 0.1538], ["Si", 0.7445, 0.6933, 0.5685], ["O", 0.5363, 0.5406, 0.4677], ["O", 0.802, 0.6373, 0.1275], ["O", 0.9388, 0.8134, 0.1549], ["O", 0.5073, 0.3296, 0.486], ["O", 0.2122, 0.6606, 0.832], ["O", 0.3698, 0.0989, 0.1577], ["O", 0.3415, 0.8557, 0.2145], ["Si", 0.1202, 0.2658, 0.4982], ["O", 0.6364, 0.2804, 0.7334], ["O", 0.0791, 0.8869, 0.2833], ["Ge", 0.307, 0.813, 0.5321], ["O", 0.9865, 0.7148, 0.9685], ["Ge", 0.4892, 0.6619, 0.7968], ["O", 0.0324, 0.3611, 0.1844], ["O", 0.8991, 0.0163, 0.3925], ["O", 0.6546, 0.1794, 0.3831], ["O", 0.2332, 0.7635, 0.6428], ["O", 0.4032, 0.7773, 0.8081], ["Ge", 0.2848, 0.7695, 0.889], ["Ge", 0.0897, 0.2141, 0.9519], ["Si", 0.0527, 0.4845, 0.607], ["Ge", 0.962, 0.9452, 0.5008], ["O", 0.2227, 0.8057, 0.4163], ["Ge", 0.8722, 0.7399, 0.0541], ["O", 0.1842, 0.2647, 0.8544], ["O", 0.2257, 0.1803, 0.5198], ["O", 0.3313, 0.7369, 0.019], ["O", 0.6534, 0.2047, 0.1682], ["O", 0.0609, 0.1522, 0.2777], ["O", 0.7918, 0.7937, 0.6408], ["Ge", 0.2914, 0.9854, 0.1865], ["O", 0.426, 0.1241, 0.4027], ["O", 0.037, 0.7126, 0.7207], ["Ge", 0.3091, 0.0774, 0.4655], ["O", 0.5683, 0.9028, 0.9151], ["O", 0.0054, 0.5556, 0.5027]]}, "structure_after_r2scan": {"lattice_angstrom": [[12.178, 0.481, 0.315], [0.481, 12.198, 0.15], [0.315, 0.15, 12.167]], "sites_fractional": [["O", 0.6408, 0.3835, 0.3411], ["O", 0.0361, 0.6787, 0.3143], ["O", 0.7562, 0.4244, 0.7983], ["Ge", 0.7121, 0.2692, 0.2763], ["O", 0.0773, 0.0864, 0.9143], ["Si", 0.1912, 0.0117, 0.9378], ["Ge", 0.8134, 0.9027, 0.7095], ["O", 0.5769, 0.5749, 0.2391], ["O", 0.1562, 0.2071, 0.0674], ["O", 0.0015, 0.2047, 0.4981], ["O", 0.5346, 0.1183, 0.8481], ["O", 0.7021, 0.9853, 0.7618], ["O", 0.2548, 0.305, 0.2113], ["O", 0.8314, 0.6812, 0.4447], ["O", 0.5463, 0.1198, 0.5995], ["Si", 0.5316, 0.4857, 0.9762], ["Ge", 0.6359, 0.0202, 0.8893], ["Si", 0.1618, 0.9143, 0.3772], ["O", 0.9685, 0.4681, 0.7053], ["Si", 0.6758, 0.3324, 0.8395], ["O", 0.4655, 0.5784, 0.9018], ["Ge", 0.5392, 0.1774, 0.4647], ["Ge", 0.6615, 0.6067, 0.126], ["Ge", 0.6317, 0.7916, 0.968], ["O", 0.5185, 0.6061, 0.6783], ["O", 0.8478, 0.2475, 0.3258], ["O", 0.1964, 0.896, 0.8735], ["O", 0.7391, 0.2505, 0.925], ["Ge", 0.9376, 0.7184, 0.8433], ["O", 0.4535, 0.4616, 0.0857], ["O", 0.9945, 0.8026, 0.5046], ["O", 0.4175, 0.7169, 0.5136], ["Ge", 0.9738, 0.6766, 0.4453], ["O", 0.2485, 0.0087, 0.3289], ["O", 0.8811, 0.1695, 0.0945], ["O", 0.3923, 0.2468, 0.7396], ["Si", 0.1643, 0.6654, 0.7171], ["O", 0.579, 0.726, 0.0842], ["Ge", 0.8358, 0.5217, 0.7408], ["O", 0.6276, 0.7239, 0.8415], ["O", 0.1165, 0.3584, 0.5877], ["Ge", 0.2939, 0.2278, 0.0961], ["O", 0.3265, 0.9488, 0.5427], ["O", 0.8409, 0.6215, 0.8388], ["O", 0.3405, 0.6295, 0.2161], ["Si", 0.5259, 0.4158, 0.409], ["Ge", 0.7455, 0.1721, 0.0485], ["Ge", 0.4479, 0.5272, 0.2124], ["Ge", 0.531, 0.1915, 0.722], ["O", 0.1022, 0.9785, 0.4812], ["O", 0.1999, 0.9774, 0.0698], ["O", 0.7189, 0.0454, 0.9962], ["Si", 0.5228, 0.6364, 0.5476], ["O", 0.9707, 0.3219, 0.9708], ["Ge", 0.948, 0.1564, 0.3768], ["Ge", 0.3124, 0.2183, 0.8572], ["O", 0.1222, 0.3416, 0.382], ["O", 0.8881, 0.8536, 0.8193], ["O", 0.7676, 0.8117, 0.9993], ["O", 0.7718, 0.5802, 0.6273], ["O", 0.7798, 0.3668, 0.1596], ["O", 0.6282, 0.7057, 0.5179], ["O", 0.5613, 0.3805, 0.901], ["O", 0.2965, 0.0786, 0.894], ["Ge", 0.1135, 0.2896, 0.2511], ["Ge", 0.9075, 0.3115, 0.1102], ["O", 0.4266, 0.4396, 0.3234], ["O", 0.1716, 0.5438, 0.666], ["O", 0.6496, 0.5222, 0.0143], ["O", 0.3628, 0.2731, 0.9776], ["O", 0.8986, 0.9855, 0.6295], ["Si", 0.0501, 0.7772, 0.224], ["O", 0.1512, 0.7409, 0.1384], ["Ge", 0.2941, 0.7425, 0.1393], ["Si", 0.7526, 0.6933, 0.5565], ["O", 0.5309, 0.5234, 0.4829], ["O", 0.7986, 0.6302, 0.145], ["O", 0.9334, 0.808, 0.1691], ["O", 0.4907, 0.3144, 0.4891], ["O", 0.2184, 0.6656, 0.8361], ["O", 0.3633, 0.1039, 0.1465], ["O", 0.3444, 0.8577, 0.2005], ["Si", 0.1154, 0.2677, 0.4938], ["O", 0.6388, 0.2761, 0.7281], ["O", 0.0838, 0.8895, 0.281], ["Ge", 0.3038, 0.8071, 0.5339], ["O", 0.9759, 0.7018, 0.9792], ["Ge", 0.5055, 0.6734, 0.802], ["O", 0.0123, 0.3663, 0.1815], ["O", 0.9014, 0.0246, 0.4018], ["O", 0.6549, 0.1659, 0.3789], ["O", 0.2194, 0.7596, 0.6406], ["O", 0.4037, 0.7829, 0.7895], ["Ge", 0.2857, 0.7773, 0.8776], ["Ge", 0.0824, 0.2278, 0.9444], ["Si", 0.0704, 0.4829, 0.6164], ["Ge", 0.9639, 0.945, 0.5066], ["O", 0.2324, 0.8033, 0.4128], ["Ge", 0.8659, 0.7359, 0.0751], ["O", 0.177, 0.2788, 0.8446], ["O", 0.2216, 0.1754, 0.5054], ["O", 0.3426, 0.7513, 0.0041], ["O", 0.657, 0.2, 0.1642], ["O", 0.0637, 0.1572, 0.2804], ["O", 0.7754, 0.8002, 0.6254], ["Ge", 0.291, 0.9903, 0.1735], ["O", 0.434, 0.1068, 0.4061], ["O", 0.0338, 0.6994, 0.7344], ["Ge", 0.3092, 0.0672, 0.457], ["O", 0.5584, 0.9166, 0.9464], ["O", 0.0291, 0.5598, 0.5123]]}, "notes_on_the_results": {"known_limit": "Against 12 measured cases on GaN and SiC, ten of this method's conduction edges were within about 0.8 eV, as often high as low. MgO's was about 3 eV too low, and that of an oxide of Al and Ti 1.5 eV too high. So a change in the barrier for electrons between insulators was no better than predicting none. "}, "run_times": ["r²SCAN and HSE06 on the channel's crystal in our DFT code (4 atoms): 11 s on 16 vCPUs (Intel Xeon).", "melt, quench and vibrations of the glass with PET-MAD, 6 runs (111 atoms): 1,515 to 1,641 s each on 4 vCPUs (AMD EPYC).", "r²SCAN relaxation of the glass in our DFT code, 6 runs (111 atoms): 100 to 684 s each on 16 vCPUs (AMD EPYC).", "levels of the glass in our DFT code, once with HSE06 and twice with dielectric-dependent PBE0, 6 runs (111 atoms): 326 to 715 s each on 16 vCPUs (AMD EPYC, Intel Xeon).", "melt and quench of the insulator on the channel with PET-MAD, 10 runs (297 atoms): 781 to 1,289 s each on 16 vCPUs (AMD EPYC, Intel Xeon).", "r²SCAN relaxation of the stack in our DFT code, 10 runs (387 atoms): 376 to 726 s each on 16 vCPUs (AMD EPYC)."]}